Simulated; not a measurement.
{"formula": "Ba4GaBi4", "space_group": "P4_2/nmc", "property": "electric field gradients and quadrupole couplings", "method": {"name": "r²SCAN+rVV10", "program": "dft", "known_error": "In our tests on 74 crystals, 83 quadrupole couplings of various elements lay typically 10% from the measured ones, and within 25% four times in five, though small ones can be far off."}, "notes": ["The gradients are for atoms at rest. Vzz is the tensor's principal value of largest size. A coupling is the size of eQVzz/h, for the isotope's tabulated quadrupole moment Q (Stone, IAEA, INDC(NDS)-0833, 2021, and for Bi arXiv:2503.19488). The gradients are calculated with harder PAW data than usual, which can change the gradients at elements other than Bi by about a tenth.", "Spin–orbit coupling is left out, which can move the gradients at and beside Bi. In our tests it moved some heavy elements' by next to nothing, and Bi's in Bi₂Se₃ by over half."], "caution": "Some of these results are doubtful; see the notes after them.", "values": {"sites": {"Ba": {"Vzz_1e21_V_per_m2": -3.37, "asymmetry": 0.8, "isotope": "137Ba", "quadrupole_coupling_size_MHz": 19.2, "highest_NQR_line_MHz": 10.6}, "Ga": {"Vzz_1e21_V_per_m2": 0.61, "asymmetry": 0.0, "isotope": "69Ga", "quadrupole_coupling_size_MHz": 2.52, "highest_NQR_line_MHz": 1.26}, "Bi": {"Vzz_1e21_V_per_m2": 55.7, "asymmetry": 0.17, "Vzz_axis": "towards a neighbouring Ga", "isotope": "209Bi", "quadrupole_coupling_size_MHz": 569, "highest_NQR_line_MHz": 94.5}}}, "structure": {"origin_choice": 2, "cell": {"a": 10.095, "c": 7.262}, "sites": [["Ba", "8g", 0.25, 0.0117, 0.5474], ["Ga", "2a", 0.75, 0.25, 0.75], ["Bi", "8g", 0.25, 0.5158, 0.0424]], "relaxed_in": "r²SCAN+rVV10", "starting_structure": "a calculated one from the Alexandria database"}, "ground_state": {"method": "r²SCAN+rVV10", "program": "dft", "energy_above_hull_meV_per_atom": 39, "magnetic_order": "none"}, "notes_on_the_results": {"notes": ["By Löwdin's projections, Bi's p orbital along the axis of Vzz holds 1.04 electrons, and the two across it 1.34 each on average. These counts move charge from anions to cations, so they compare only between sites with like neighbours, and to about 0.03 electron. In our tests such counts followed large changes of a gradient, but not always those of about 10%.", "At Ba and Ga, a coarser mesh of k-points may change the gradient by up to a quarter, or by 0.04 × 10²¹ V/m² where it is small.", "The remaining notes are on the crystal's structure and ground state.", "Spin–orbit coupling takes the ground state's density of states at the Fermi level from 0.52 to 0.39 per eV per atom."]}, "run_times": {"this_property": ["r²SCAN+rVV10 single point with electric field gradients, 2 runs (18 atoms, 800 eV cutoff): 44 s (175 k-points) and 2.9 min (250 k-points) on 16 vCPUs.", "r²SCAN+rVV10 single point (18 atoms, 175 k-points): 1.7 min on 16 vCPUs (Intel Xeon).", "Together these used 86 vCPU-minutes."]}}